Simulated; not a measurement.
{"formula": "Ba4Sr4Cu5Co3O24", "space_group": "P1", "property": "magnetic ground state among collinear orders", "method": {"name": "r²SCAN+U (U = 2.3 eV on Co)", "program": "dft", "known_error": "On oxides and halides with a U in our tests, it told rightly whether a magnet has a net moment or is an antiferromagnet in 158 of 184, missed measured ordered moments by 0.3 μB on average, and gave an order to 10 of 11 that really have none. Its competing phases and elements may have used any of our builds. Put on one zero, their energies agreed within 0.13 meV per atom in nine of ten, but about one magnetic run in fifty ended in another state."}, "notes": ["The moments are spins alone, and a site's is that within a sphere whose radius is about 0.4 of its atom's shortest bond.", "A label such as Cu1 counts that element's sites, in the structure's order."], "caution": "Some of these results are doubtful; see the notes after them.", "structure": {"cell": {"a": 7.806, "b": 7.789, "c": 7.782, "alpha": 90.1, "beta": 90.02, "gamma": 90.05}, "sites": [["Ba", "1a", 0, 0, 0], ["Ba", "1a", 0.0009, 0.4961, 0.4966], ["Ba", "1a", 0.5078, 0.4954, 0.4961], ["Ba", "1a", 0.5067, 0.496, 1.0001], ["Sr", "1a", 0.5093, 0.0009, 0.4955], ["Sr", "1a", 0.51, 0.0014, 0.0018], ["Sr", "1a", 0.9963, 0.0019, 0.4949], ["Sr", "1a", 0.9978, 0.4942, 0.0019], ["Cu", "1a", 0.2535, 0.2477, 0.2482], ["Cu", "1a", 0.7536, 0.247, 0.2482], ["Cu", "1a", 0.7535, 0.2466, 0.7484], ["Cu", "1a", 0.7537, 0.7492, 0.2483], ["Cu", "1a", 0.754, 0.7488, 0.7486], ["Co", "1a", 0.2532, 0.2459, 0.7483], ["Co", "1a", 0.2536, 0.7523, 0.2484], ["Co", "1a", 0.2538, 0.752, 0.7481], ["O", "1a", 0.0044, 0.2461, 0.249], ["O", "1a", 0.0027, 0.2463, 0.7478], ["O", "1a", 0.0038, 0.7501, 0.2483], ["O", "1a", 0.0245, 0.7481, 0.7487], ["O", "1a", 0.2502, 0.5003, 0.2444], ["O", "1a", 0.2528, 0.482, 0.7502], ["O", "1a", 0.2537, 0.2402, 0.503], ["O", "1a", 0.2536, 0.2464, 0.9933], ["O", "1a", 0.2544, 0.7507, 0.0112], ["O", "1a", 0.2536, 0.7544, 0.4857], ["O", "1a", 0.2537, 0.0108, 0.7463], ["O", "1a", 0.2559, 0.9978, 0.2514], ["O", "1a", 0.4832, 0.7563, 0.748], ["O", "1a", 0.5044, 0.2381, 0.7486], ["O", "1a", 0.5035, 0.7567, 0.2491], ["O", "1a", 0.5026, 0.2366, 0.2482], ["O", "1a", 0.7496, 0.9954, 0.7435], ["O", "1a", 0.7495, 0.9983, 0.2525], ["O", "1a", 0.7532, 0.2376, 0.498], ["O", "1a", 0.7529, 0.2452, 0.9986], ["O", "1a", 0.7519, 0.752, 0.9959], ["O", "1a", 0.754, 0.7597, 0.501], ["O", "1a", 0.759, 0.4982, 0.2431], ["O", "1a", 0.7594, 0.5002, 0.7538]], "relaxed_in": "r²SCAN+U (U = 2.3 eV on Co)", "starting_structure": "a calculated one from the Materials Project"}, "values": {"magnetic_order": "antiferromagnetic", "kind_of_order_is_decided_in_this_method": true, "net_moment_μB_per_formula_unit": 0.0, "site_moments_μB": {"Cu1": [0.28, -0.28], "Co1": [2.56, -2.56], "Co2": [2.62, -2.62], "Co3": [2.45, -2.45], "O1": [0.04, -0.04], "O2": [0.05, -0.05], "O3": [0.07, -0.07], "O4": [0.21, -0.21], "O5": [0.13, -0.13], "O6": [0.24, -0.24], "O7": [0.14, -0.14], "O8": [0.14, -0.14], "O9": [0.24, -0.24], "O10": [0.23, -0.23], "O11": [0.24, -0.24], "O12": [0.16, -0.16], "O13": [0.22, -0.22], "O14": [0.04, -0.04], "O15": [0.07, -0.07], "O16": [0.05, -0.05], "O17": [0.08, -0.08], "O18": [0.05, -0.05], "O19": [0.04, -0.04], "O20": [0.03, -0.03], "O21": [0.05, -0.05], "O22": [0.06, -0.06], "O24": [0.03, -0.03]}, "list_of_orders": [{"order": "the ground state's order (spins opposed in none of the Co1–Co3 pairs at 3.85 Å, none of the Co2–Co3 pairs at 3.89 Å, none of the Co1–Co3 pairs at 3.94 Å and all of the Co1–Co1 pairs at 7.81 Å)", "energy_meV_per_magnetic_atom": -6.7}, {"order": "parallel spins on Co1, Co2 and Co3 with Cu1 opposed", "energy_meV_per_magnetic_atom": 0}, {"order": "spins opposed in none of the Co1–Co3 pairs at 3.85 Å, none of the Co2–Co3 pairs at 3.89 Å, all of the Co1–Co3 pairs at 3.94 Å and none of the Co1–Co1 pairs at 7.81 Å", "energy_meV_per_magnetic_atom": 9.0}, {"order": "spins opposed in all of the Co1–Co3 pairs at 3.85 Å, all of the Co2–Co3 pairs at 3.89 Å, all of the Co1–Co3 pairs at 3.94 Å and none of the Co1–Co1 pairs at 7.81 Å", "energy_meV_per_magnetic_atom": 38}]}, "ground_state": {"method": "r²SCAN+U", "program": "dft", "energy_above_hull_meV_per_atom": 158}, "notes_on_the_results": {"notes": ["By their coarse meshes of k-points, the list's energies can be several meV off.", "Spins are parallel out to 7.79 Å, and opposed in all of the Co1–Co1 pairs at 7.81 Å and in all of the Co2–Co2 pairs at 7.81 Å. The spins form alternating (100) layers, 7.8 Å apart. The pairs that O bridges at over 140° are Co–O–Co at 3.85 to 3.94 Å (179°), all parallel; and Co–O–Cu at 3.86 to 3.93 Å (177 to 180°), all opposed.", "This is the lowest state found from 51 collinear starts. The list's distances and energies, per Co, are from rougher runs with fewer k-points, on the structure relaxed from parallel spins. With the full k-points, and relaxed only where that promised a gain, this state lies 5.2 meV per Co below the state whose large Co spins are parallel. Relaxing this order promised next to no gain, so its structure is the one to which the parallel start relaxed. The list leaves out further states, from +12.1 up.", "The electrons with a U may settle in several states, and this is the lowest that a search found in this cell.", "The crystal comes out as a metal with its U, which suits insulators: a U favours moments, and an order of charges or orbitals that would open a gap can be missed."]}}